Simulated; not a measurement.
{"formula": "CsHgAl2I8", "space_group": "P-3", "property": "refractive index and optical absorption", "method": {"name": "r²SCAN+rVV10 by independent particles, moved to HSE06's gap, without excitons, local fields, phonons or spin–orbit coupling", "program": "dft", "known_error": "We have no test on magnets, and in our tests on 54 other crystals with direct gaps over 1.2 eV, it missed the refractive index measured below the gap by 3% on average."}, "notes": ["In a magnet one shift for all transitions is crude, and those within an ion's own shell, which colour many such crystals, are missing. If p, d or f levels of Hg and I form a band edge, spin–orbit coupling mixes them, which can brighten a weak or forbidden transition, though not one that parity forbids.", "The onsets share the error of HSE06's gap. We have no test on such magnets, and in our tests on 44 magnetic insulators of 3d metals HSE06 missed the measured gap by 0.7 eV on average.", "The remaining notes are on the crystal's structure and ground state.", "r²SCAN+rVV10 can choose the wrong magnetic order, or give one to a crystal that really has none."], "caution": "The crystal's structure or ground state is in some doubt; see the notes after the results.", "values": {"refractive_index_at_long_wavelengths": 2.25, "electronic_permittivity": 5.1, "refractive_index_at_589_nm": 2.4, "refractive_index_at_589_nm_by_polarisation": {"across c": 2.45, "along c": 2.3}, "birefringence_at_long_wavelengths": 0.325, "birefringence_at_589_nm": 0.148, "abbe_number": null, "onset_of_direct_absorption_at_1_per_μm_eV": 0.81, "onset_above_band_gap_eV": 0.11, "onset_of_direct_absorption_at_10_per_μm_eV": 0.81, "direct_absorption_at_589_nm_per_μm": 0.58, "efficiency_of_an_ideal_solar_cell_0.5_μm_thick_by_direct_absorption_percent": 5.9}, "structure": {"cell": {"a": 7.37, "c": 10.712}, "sites": [["Cs", "1a", 0, 0, 0], ["Hg", "1b", 0, 0, 0.5], ["Al", "2d", "1/3", "2/3", 0.2412], ["I", "2d", "1/3", "2/3", 0.0041], ["I", "6g", -0.0038, 0.3471, 0.3164]], "relaxed_in": "r²SCAN+rVV10", "starting_structure": "a calculated one from the Alexandria database"}, "ground_state": {"method": "r²SCAN+rVV10", "program": "dft", "energy_above_hull_meV_per_atom": 64, "magnetic_order": "antiferromagnetic"}, "notes_on_the_results": {"notes": ["Every transition is moved up by 0.38 eV, which makes the least direct gap 0.81 eV, as in HSE06. The band gap in HSE06 is 0.70 eV, and without phonons nothing is absorbed between the two.", "The transition across r²SCAN+rVV10's least direct gap is weak: its Kane energy 2|p|²/m is 0.41 eV, as a mean over polarisations (0.00 across c and 1.2 along c). The first transition at that point whose mean Kane energy is 1 eV or more lies 1.49 eV higher. But absorption is strong just above that gap, so the transition across the least direct gap doesn't describe the edge.", "Up to 8 eV, the mean ε₂, smoothed by 0.1 eV, has 5 peaks, of which the lowest in energy and the most prominent are 3.5 at 0.8 eV, 2.2 at 2.5 eV, 1.4 at 3.4 eV and 7.8 at 7.0 eV.", "Light of 589 nm lies above the direct gap, so the index there is the real part of a complex one, which we haven't tested and which can change fast with the wavelength. The mean index doesn't rise from 656 nm to 486, where it is 2.23 and 2.10, so it has no Abbe number.", "The mean indices, the absorption, its onsets and the efficiency are from n and k averaged over the three principal polarisations, whose permittivities are the eigenvalues of the complex tensor. The electronic permittivity is the mean of those eigenvalues in the static limit, and so needn't be the mean index squared. At 589 nm the three polarisations have indices of 2.30, 2.45 and 2.45, and coefficients 4πk/λ of 0.03, 0.85 and 0.85 per μm. Where the polarisations differ much, a real film or powder can be far from their mean, depending on its grains' size and orientation.", "Sunlight (AM1.5G) offers 60.8 mA/cm² above the band gap of 0.70 eV, of which a film 500 nm thick on a mirror, with no reflection at its front, absorbs 16.5 by direct transitions. With only the radiative loss of a perfect absorber with that gap, a film's efficiency would be 5.9%.", "At photon energies where a polarisation has a negative ε₁ and an ε₂ under 0.05, it reflects light and hardly absorbs it, so its k counts as zero in the absorption, the onsets and the efficiency.", "The remaining notes are on the crystal's structure and ground state.", "The ground state's band edges weren't searched for again with spin–orbit coupling, so its gap with that may be too wide.", "In r²SCAN+rVV10, a gap as narrow as this crystal's is often half the real one, or less."]}, "run_times": {"this_property": ["HSE06 single point with band energies, 4 runs (24 atoms, 9 k-points, spin-polarised): from 2.5 min (bands at 4 k-points) to 6.8 min (bands at 21 k-points) on 32 vCPUs (Intel Xeon), summing to 16 min.", "r²SCAN+rVV10 single point with independent-particle optics (24 atoms, 96 k-points, 337 bands, k·p interpolation between the k-points, spin-polarised): 5.8 min on 16 vCPUs (Intel Xeon).", "r²SCAN+rVV10 single point with independent-particle optics (24 atoms, 96 k-points, 1 k-point for the optics, 34 empty bands, spin-polarised): 1.8 min on 16 vCPUs (Intel Xeon).", "Together these used 11 vCPU-hours."]}}